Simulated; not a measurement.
{"formula": "NpNbO4", "space_group": "C2/c", "property": "magnetic ground state among collinear orders", "method": {"name": "r²SCAN", "program": "dft", "known_error": "On compounds of Ce, Yb and the actinides in our tests, it told rightly whether a magnet has a net moment or is an antiferromagnet in 29 of 41, and gave moments to 30 of 43 that have no magnetic order."}, "notes": ["The moments are spins alone, and a site's is that within a sphere whose radius is about 0.4 of its atom's shortest bond.", "The values with spin–orbit coupling rest on a further run, with no atom moved and the spins started along c. All the others leave it out. A small change in an actinide's spin doesn't show that the coupling matters little.", "A partly filled 5f shell has several states in r²SCAN, and a calculation can end in one that is up to 0.1 eV per atom above the lowest, with another gap and another ranking of the magnetic orders.", "The moments on neptunium are the spins alone, without the orbital moment, which opposes the spin and is usually as large or larger. The real moments on neptunium, and their order, may be quite different, or they may vanish.", "r²SCAN puts the filled 5f levels of neptunium too high and the empty ones too low, so the real gap may be much wider than r²SCAN's, as it was by 1.5 to 2 eV in our tests of three dioxides.", "With spin–orbit coupling a gap in r²SCAN is usually too narrow, so it needn't be nearer the real one than the gap without."], "caution": "Some of these results are doubtful; see the notes after them.", "values": {"magnetic_order": "antiferromagnetic", "kind_of_order_is_decided_in_this_method": true, "net_moment_μB_per_formula_unit": 0.0, "site_moments_μB": {"Np": [3.38, -3.38], "Nb": [0.05, -0.05]}, "with_spin_orbit": {"sizes_of_spin_moments_μB": {"Np": 3.23}}, "without_it_on_the_same_k_points": {"sizes_of_spin_moments_μB": {"Np": 3.38}}, "list_of_orders": [{"order": "the ground state's order (spins opposed in none of the Np–Np pairs at 3.83 Å, all at 3.95 Å and all at 6.71 Å)", "energy_meV_per_magnetic_atom": -4.9}, {"order": "spins opposed in half of the Np–Np pairs at 3.83 Å, all at 3.95 Å and half at 6.71 Å", "energy_meV_per_magnetic_atom": -1.6}, {"order": "parallel spins", "energy_meV_per_magnetic_atom": 0}, {"order": "spins opposed in none of the Np–Np pairs at 3.83 Å, half at 3.95 Å and half at 6.71 Å", "energy_meV_per_magnetic_atom": 0.1}, {"order": "spins opposed in all of the Np–Np pairs at 3.83 Å, all at 3.95 Å and none at 6.71 Å", "energy_meV_per_magnetic_atom": 0.9}]}, "structure": {"cell": {"a": 7.194, "b": 11.318, "c": 5.152, "beta": 130.41}, "sites": [["Np", "4e", 0, 0.1324, 0.25], ["Nb", "4e", 0, 0.6007, 0.25], ["O", "8f", 0.1503, 0.2928, 0.6593], ["O", "8f", 0.237, 0.468, 0.1983]], "relaxed_in": "r²SCAN", "starting_structure": "a calculated one, made by putting other elements into a structure from the Materials Project or the Crystallography Open Database and relaxing it with the learned potential PET-OMat"}, "ground_state": {"method": "r²SCAN", "program": "dft", "energy_above_hull_meV_per_atom": 0}, "notes_on_the_results": {"notes": ["By their coarse meshes of k-points, the list's energies can be several meV off.", "Spins are parallel out to 3.83 Å, and opposed in all of the Np–Np pairs at 3.95 Å and in none at 5.15 Å. The spins form alternating (1 0 −1) layers, 2.6 Å apart.", "This is the lowest state found from ten collinear starts. The list's distances and energies, per Np, are from rougher runs with fewer k-points, on the structure relaxed from parallel spins. With the full k-points, and relaxed only where that promised a gain, this state lies 4.8 meV per Np below parallel spins. Relaxing this order promised next to no gain, so its structure is the one to which the parallel start relaxed. The list leaves out further states, from +2.1 up."]}}